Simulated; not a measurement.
{"formula": "CeCo3B2", "space_group": "P6/mmm", "property": "plasma frequency and Fermi velocity", "method": {"name": "r²SCAN", "program": "The DFT code and BoltzTraP2 26.3.1", "known_error": "In our tests on 28 metals, its plasma frequencies missed the measured ones by 13% in the median and were mostly too high, most of all in the magnets Fe and FeSn, at 1.7 and 2.6 times the measured."}, "notes": ["BoltzTraP2 interpolated the bands from 497 irreducible k-points. The sums over the Fermi surface are at 300 K, without spin–orbit coupling, averaged over magnetic domains. The plasma frequency is Drude's, unscreened. All electrons are taken to have one mean free path λ, which isn't calculated. Correlations that make electrons heavier are left out.", "These are the figures of the magnetic order that is given, and can change much with that order.", "Where Ce's 4f states lie at the Fermi level, their correlation can make the real velocity and plasma frequency far lower.", "The remaining notes are on the crystal's structure and ground state.", "r²SCAN leaves the 4f electron of trivalent Ce at the Fermi level, which can make an insulator a metal. A partly filled 4f shell has several states in r²SCAN, and a calculation can end in one that is up to 0.1 eV per atom above the lowest.", "r²SCAN can give a metal moments that are too large, or that the real one lacks, and can choose the wrong order."], "caution": "The crystal's structure or ground state is in some doubt; see the notes after the results.", "structure": {"cell": {"a": 5.124, "c": 2.897}, "sites": [["Ce", "1a", 0, 0, 0], ["Co", "3g", 0.5, 0, 0.5], ["B", "2c", "1/3", "2/3", 0]], "relaxed_in": "r²SCAN", "starting_structure": "a measured one from the Crystallography Open Database"}, "values": {"plasma_frequency_eV": 2.9, "rms_fermi_velocity_1e5_m_per_s": 2.86, "resistivity_times_mean_free_path_1e-16_ohm_m2": 21.1, "lowest_plasma_frequency_eV": 2.24, "highest_plasma_frequency_eV": 3.9, "resistivity_times_mean_free_path_along_best_axis_1e-16_ohm_m2": 12.1, "resistivity_times_mean_free_path_along_worst_axis_1e-16_ohm_m2": 33.7, "spin_polarisation_of_current_percent": 42}, "ground_state": {"method": "r²SCAN", "program": "dft", "energy_above_hull_meV_per_atom": 0, "magnetic_order": "ferrimagnetic"}, "notes_on_the_results": {"notes": ["The plasma frequency is 2.24 eV in the ab plane and 3.90 along c, with a root mean square of 2.90.", "The resistivity times λ is 33.7 × 10⁻¹⁶ Ω m² in the ab plane and 12.1 along c, with a harmonic mean of 21.1.", "The mean plasma frequency is 1.56 eV for the spin of the positive moments and 2.44 eV for the spin of the negative moments, which add in squares. In these sums the two spins have 0.31 and 0.13 states per eV and atom, with root-mean-square velocities of 1.84 and 4.45 × 10⁵ m/s. With one relaxation time, the current's spin polarisation is 42%, in favour of the spin of the negative moments.", "The remaining notes are on the crystal's structure and ground state.", "In its magnetic order, a distortion strains the crystal by up to 0.3%, which is averaged out in the structure that is given."]}, "run_times": {"this_property": ["r²SCAN single point with band energies, 3 runs (6 atoms, 1,700 k-points, spin-polarised): from 43 s (bands at 195 k-points) to 49 s (bands at 320 k-points) on 16 vCPUs (AMD EPYC), summing to 2.3 min.", "BoltzTraP2, band interpolation and Boltzmann transport, 2 runs (6 atoms, 10 bands): 6 s (195 irreducible k-points) and 6 s (497 irreducible k-points) on 4 vCPUs (AMD EPYC).", "Together these used 37 vCPU-minutes."]}}